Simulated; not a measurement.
{"material": "amorphous SiO₂/largely crystalline HfO₂ with an oxide layer of 75% Ga and 25% Be", "family": "dipole layers between amorphous silica and largely crystalline hafnia", "design": {"dopant": "Be", "codopant": "Ga", "share": 75}, "added_cations_1e14_per_cm2": {"Be": 1.81, "Ga": 5.44}, "method": "Learned potentials made this structure. NEP89 quenched the two films, and PET-MAD relaxed them, and then, with every mass set to 25 u, melted the middle of the stack at 5000 K, held it at 3200 K for 4.5 ps, cooled it to 1400 K in 9 ps and then to 100 K, and relaxed it. r²SCAN at 500 eV (PAW, Γ point, dipole correction) then relaxed it for up to 12 steps, towards 0.12 eV/Å. Atoms tagged 0 stayed where the potentials put them, and those tagged 2 moved as one body. The undoped stacks' and crystalline oxides' values were calculated beforehand in the DFT code, with the same PAW files. A threshold shift is the vacuum step of a blank, which is the same stack with a layer of HfO₂, less this stack's.", "check_against_measurements": "This method missed its check: for six elements, differences between mean shifts were 0.32 V off, where 0.25 was allowed and predicting no change gives 0.44. That supports a large change's direction, and not its size. The other quantities are unchecked. No measured shift was compared for Be. No measured shift was compared for Ga.", "limits": "There is no silicon channel, gate metal or fixed charge, and the layer was put at the interface by hand. The potentials have no explicit long-range electrostatics. PET-MAD's energies favour large dipoles more than r²SCAN's do, so it probably exaggerates differences between layers. The slab's free faces can set its gap. The melt's height is fixed by an assumed volume for each oxide, which the added thickness mostly repeats.", "note": "This is one small glass. Its step scatters from glass to glass by 0.6 to 1.2 V, depending on the layer, so only the mean of many is a prediction. A state's shares are as the DFT code divides it among the atoms, and another division would give other shares.", "zero_of_the_shifts": "The blank only adds HfO₂ to HfO₂, which should shift nothing, yet its vacuum step lies 0.26 ± 0.05 V from that of the stack with no layer, for an unknown cause. So the zero of these shifts is unsure by about that much, and those from the blank were mostly more negative than the measured ones.", "threshold_shift_of_all_cells_V": {"mean": 0.163, "standard_error": 0.08, "cells": 128, "mean_from_the_stack_with_no_layer": 0.428}, "r2SCAN": {"vacuum_step_hafnia_less_silica_eV": -0.452, "slab_gap_eV": 4.183, "highest_filled_state_shares": {"Si": 0.0, "O": 0.95, "Hf": 0.05, "Ga": 0.01, "Be": 0.0}, "lowest_empty_state_shares": {"Si": 0.1, "O": 0.6, "Hf": 0.03, "Ga": 0.26, "Be": 0.02}, "threshold_shift_V": -1.076, "largest_force_left_eV_per_angstrom": 0.405, "dopants": {"Be": {"effective_coordination_number": 2.8, "oxygen_bond_angstrom": 1.52, "share_of_its_oxygens_on_Si": 1.0, "share_of_its_oxygens_on_Hf": 0.0}, "Ga": {"effective_coordination_number": 4.19, "oxygen_bond_angstrom": 1.863, "share_of_its_oxygens_on_Si": 0.48, "share_of_its_oxygens_on_Hf": 0.62}}, "Si_O_Si_bridges": 40, "oxygens_on_one_Si": 16, "O_O_bonds": 0}, "structure_from_the_learned_potentials": {"cell_angstrom": [10.5, 10.5, 28.0], "elements": "Si O O O O O O O O O Si O Si O O Si Si Si O O O O Si O O O O O Si O O Si O O O Si Si O O O O O O O O Si O Si O O Si Si Si O Si Si Si Si O O Si O O Si O O O Si O O Si O O O Hf Hf Hf O O Hf Hf O O O O Hf O O O Hf O O Hf O O O Hf O O Hf Hf Hf O Hf O O O O Hf O Hf O O O Hf Hf O O O O Hf O Hf O Hf O O O O Hf O O O O O O O Hf O O O O Hf Hf Ga O O Be O O O O Ga O O Ga Ga O Ga O O Be Ga", "tags": "1011111110001011000010010010010011111100010010001011111110001100110001112112111111112222111212121212212112212222211121222121221212221121112112221111111111111111111", "positions_angstrom": [[6.434, 4.375, 11.607], [1.604, 3.578, 8.51], [8.893, 1.516, 9.719], [2.094, 2.633, 11.081], [7.42, 5.63, 11.608], [8.059, 9.594, 9.561], [7.304, 0.466, 11.639], [5.297, 4.759, 10.501], [5.526, 9.409, 10.421], [5.848, 6.997, 8.873], [1.526, 3.075, 6.977], [8.261, 9.441, 5.246], [8.121, 1.764, 11.127], [1.726, 1.472, 6.911], [9.547, 6.818, 12.275], [9.65, 9.828, 14.288], [8.939, 3.014, 5.892], [4.393, 4.19, 6.919], [9.164, 0.213, 7.369], [5.529, 4.785, 5.86], [3.978, 0.957, 10.53], [5.599, 0.946, 6.074], [9.341, 0.075, 5.751], [10.153, 9.672, 12.75], [7.541, 5.536, 7.43], [2.897, 3.779, 6.313], [3.709, 1.77, 13.154], [0.413, 10.182, 5.489], [8.28, 0.438, 8.689], [1.791, 8.057, 12.544], [4.138, 5.215, 8.152], [7.196, 8.347, 5.878], [10.297, 3.881, 10.418], [7.482, 8.261, 11.678], [0.522, 9.166, 10.363], [0.999, 9.384, 11.909], [1.546, 8.715, 9.161], [6.09, 4.142, 13.152], [1.435, 9.415, 7.729], [3.192, 10.084, 5.841], [8.231, 4.339, 5.188], [9.309, 2.163, 12.158], [5.116, 2.912, 7.615], [6.744, 0.899, 8.404], [8.429, 6.836, 9.622], [7.1, 5.345, 5.87], [7.702, 2.66, 6.915], [7.386, 6.855, 8.374], [2.946, 9.179, 9.859], [7.171, 6.848, 5.19], [1.35, 3.742, 10.139], [4.824, 5.9, 9.467], [2.951, 1.404, 11.732], [7.168, 3.058, 11.001], [4.261, 10.08, 9.684], [8.276, 6.924, 11.246], [7.067, 9.561, 10.844], [1.708, 10.411, 6.473], [7.702, 8.119, 7.407], [9.097, 1.572, 5.1], [3.862, 2.417, 14.666], [9.455, 4.37, 13.058], [4.488, 10.1, 8.07], [6.295, 1.896, 7.212], [1.38, 7.16, 8.874], [1.956, 0.182, 12.096], [5.653, 8.899, 5.896], [4.717, 10.113, 6.461], [10.487, 3.394, 6.403], [1.99, 5.193, 10.618], [9.562, 5.888, 13.632], [3.651, 6.786, 10.135], [4.678, 5.857, 22.9], [1.642, 5.865, 19.181], [1.967, 7.936, 15.255], [6.117, 9.36, 21.373], [10.105, 2.126, 16.685], [1.052, 3.834, 17.117], [1.379, 7.997, 17.148], [7.465, 0.429, 18.699], [2.447, 7.697, 18.798], [0.923, 0.639, 17.25], [6.452, 2.297, 19.156], [6.285, 5.895, 19.129], [2.236, 5.859, 22.849], [0.866, 2.36, 21.368], [9.929, 9.359, 22.9], [5.002, 0.61, 21.082], [4.018, 4.32, 17.713], [5.067, 2.424, 17.362], [8.858, 9.286, 19.096], [10.251, 7.61, 21.085], [4.954, 9.1, 17.208], [5.003, 7.608, 21.086], [0.421, 6.052, 14.492], [10.252, 4.11, 21.084], [10.241, 9.381, 17.573], [2.236, 2.36, 22.841], [9.116, 7.774, 17.053], [8.783, 4.108, 22.477], [6.12, 2.359, 21.378], [7.811, 4.177, 18.82], [9.929, 5.859, 22.899], [7.807, 7.544, 18.735], [4.195, 7.24, 17.951], [5.002, 4.108, 21.086], [2.278, 0.607, 20.886], [8.452, 3.11, 15.389], [0.868, 5.86, 21.374], [2.236, 9.363, 22.846], [3.53, 4.107, 22.474], [7.487, 2.362, 22.856], [7.53, 4.105, 20.893], [9.61, 0.879, 14.732], [2.264, 3.971, 18.704], [6.854, 4.241, 15.038], [7.53, 0.614, 20.893], [1.123, 2.366, 19.327], [7.529, 7.609, 20.892], [4.677, 9.358, 22.897], [3.53, 0.607, 22.471], [0.554, 2.961, 14.886], [6.117, 5.858, 21.375], [6.6, 7.814, 16.907], [3.531, 7.608, 22.475], [7.487, 9.362, 22.846], [6.304, 9.268, 19.165], [2.28, 4.111, 20.887], [1.062, 9.348, 19.259], [8.782, 7.608, 22.476], [9.931, 2.358, 22.897], [10.251, 0.608, 21.082], [2.588, 6.067, 15.67], [3.103, 3.88, 14.539], [4.678, 2.356, 22.9], [3.606, 2.123, 18.724], [3.491, 1.674, 16.048], [2.241, 0.684, 18.781], [7.487, 5.86, 22.848], [8.866, 0.431, 17.221], [8.838, 5.837, 18.881], [2.28, 7.609, 20.891], [0.867, 9.359, 21.372], [8.783, 0.609, 22.476], [9.535, 2.569, 13.959], [5.903, 0.49, 17.265], [8.215, 6.066, 14.625], [2.299, 6.198, 9.465], [5.488, 5.718, 15.625], [4.005, 6.337, 13.024], [8.247, 9.058, 14.501], [3.674, 8.825, 15.654], [1.403, 4.543, 15.4], [5.414, 2.781, 15.196], [9.072, 2.823, 18.224], [4.004, 5.526, 14.595], [7.969, 7.682, 15.623], [6.593, 4.059, 17.162], [2.778, 6.639, 11.816], [3.518, 9.614, 18.508], [0.286, 9.148, 15.252], [9.69, 3.66, 11.722], [5.214, 5.721, 17.554]]}, "structure_after_r2SCAN": {"cell_angstrom": [10.5, 10.5, 28.0], "elements": "Si O O O O O O O O O Si O Si O O Si Si Si O O O O Si O O O O O Si O O Si O O O Si Si O O O O O O O O Si O Si O O Si Si Si O Si Si Si Si O O Si O O Si O O O Si O O Si O O O Hf Hf Hf O O Hf Hf O O O O Hf O O O Hf O O Hf O O O Hf O O Hf Hf Hf O Hf O O O O Hf O Hf O O O Hf Hf O O O O Hf O Hf O Hf O O O O Hf O O O O O O O Hf O O O O Hf Hf Ga O O Be O O O O Ga O O Ga Ga O Ga O O Be Ga", "tags": "1011111110001011000010010010010011111100010010001011111110001100110001112112111111112222111212121212212112212222211121222121221212221121112112221111111111111111111", "positions_angstrom": [[6.403, 4.316, 11.593], [1.604, 3.578, 8.51], [8.885, 1.519, 9.69], [2.03, 2.602, 11.062], [7.336, 5.605, 11.616], [8.046, 9.587, 9.553], [7.268, 0.42, 11.626], [5.339, 4.655, 10.405], [5.496, 9.39, 10.422], [5.848, 6.997, 8.873], [1.526, 3.075, 6.977], [8.261, 9.441, 5.246], [8.121, 1.683, 11.113], [1.726, 1.472, 6.911], [9.516, 6.682, 12.242], [9.604, 9.545, 14.137], [8.939, 3.014, 5.892], [4.393, 4.19, 6.919], [9.164, 0.213, 7.369], [5.529, 4.785, 5.86], [3.846, 0.902, 10.389], [5.599, 0.946, 6.074], [9.341, 0.075, 5.751], [10.003, 9.511, 12.554], [7.541, 5.536, 7.43], [2.897, 3.779, 6.313], [3.666, 1.488, 12.988], [0.413, 10.182, 5.489], [8.28, 0.438, 8.689], [1.682, 7.972, 12.44], [4.138, 5.215, 8.152], [7.196, 8.347, 5.878], [10.242, 3.84, 10.354], [7.436, 8.2, 11.643], [0.485, 8.914, 10.218], [0.879, 9.247, 11.765], [1.586, 8.565, 9.063], [5.881, 4.119, 13.085], [1.435, 9.415, 7.729], [3.192, 10.084, 5.841], [8.231, 4.339, 5.188], [9.396, 1.98, 12.056], [5.116, 2.912, 7.615], [6.744, 0.899, 8.404], [8.423, 6.791, 9.62], [7.1, 5.345, 5.87], [7.702, 2.66, 6.915], [7.386, 6.855, 8.374], [2.956, 9.034, 9.81], [7.171, 6.848, 5.19], [1.297, 3.712, 10.12], [4.857, 5.867, 9.466], [2.825, 1.284, 11.606], [7.222, 3.015, 11.079], [4.222, 10.001, 9.657], [8.239, 6.862, 11.245], [7.043, 9.517, 10.827], [1.708, 10.411, 6.473], [7.702, 8.119, 7.407], [9.097, 1.572, 5.1], [3.876, 2.101, 14.494], [9.418, 4.174, 12.974], [4.488, 10.1, 8.07], [6.295, 1.896, 7.212], [1.566, 7.032, 8.65], [1.768, 0.099, 11.876], [5.653, 8.899, 5.896], [4.717, 10.113, 6.461], [10.487, 3.394, 6.403], [1.929, 5.167, 10.578], [9.545, 5.679, 13.552], [3.684, 6.673, 10.207], [4.627, 5.395, 22.692], [1.598, 5.412, 18.969], [1.955, 7.521, 14.983], [6.066, 8.898, 21.165], [10.121, 1.719, 16.538], [1.02, 3.409, 16.964], [1.336, 7.63, 16.901], [7.426, -0.011, 18.501], [2.358, 7.251, 18.561], [0.917, 0.212, 17.032], [6.408, 1.854, 18.957], [6.252, 5.452, 18.942], [2.186, 5.397, 22.641], [0.816, 1.897, 21.16], [9.878, 8.897, 22.692], [4.951, 0.148, 20.874], [3.997, 3.882, 17.554], [5.052, 1.995, 17.179], [8.818, 8.858, 18.9], [10.2, 7.147, 20.877], [4.899, 8.694, 17.04], [4.952, 7.146, 20.879], [0.455, 5.798, 14.336], [10.202, 3.648, 20.876], [10.211, 8.964, 17.364], [2.186, 1.897, 22.633], [9.099, 7.368, 16.856], [8.732, 3.645, 22.269], [6.069, 1.897, 21.17], [7.792, 3.743, 18.634], [9.878, 5.396, 22.692], [7.779, 7.127, 18.54], [4.156, 6.834, 17.813], [4.952, 3.646, 20.878], [2.227, 0.144, 20.678], [8.46, 2.826, 15.244], [0.817, 5.398, 21.166], [2.186, 8.9, 22.639], [3.479, 3.644, 22.266], [7.437, 1.9, 22.648], [7.48, 3.642, 20.685], [9.619, 0.59, 14.615], [2.241, 3.516, 18.532], [6.837, 3.919, 14.935], [7.479, 0.152, 20.685], [1.076, 1.91, 19.117], [7.478, 7.146, 20.684], [4.627, 8.896, 22.689], [3.48, 0.145, 22.264], [0.603, 2.646, 14.703], [6.066, 5.396, 21.168], [6.572, 7.464, 16.742], [3.481, 7.145, 22.267], [7.436, 8.9, 22.639], [6.262, 8.832, 18.981], [2.229, 3.648, 20.68], [1.004, 8.902, 19.052], [8.731, 7.146, 22.268], [9.88, 1.895, 22.689], [10.2, 0.146, 20.874], [2.549, 5.671, 15.68], [3.126, 3.568, 14.382], [4.627, 1.894, 22.692], [3.572, 1.669, 18.514], [3.501, 1.318, 15.842], [2.204, 0.235, 18.59], [7.437, 5.398, 22.641], [8.845, 0.03, 17.046], [8.798, 5.411, 18.661], [2.229, 7.146, 20.683], [0.816, 8.897, 21.164], [8.732, 0.146, 22.268], [9.556, 2.3, 13.854], [5.87, 0.065, 17.069], [8.19, 5.794, 14.516], [2.396, 6.08, 9.38], [5.478, 5.37, 15.555], [3.582, 6.418, 13.285], [8.188, 8.809, 14.37], [3.647, 8.419, 15.484], [1.423, 4.192, 15.296], [5.449, 2.413, 14.966], [9.052, 2.397, 18.056], [3.984, 5.2, 14.554], [7.918, 7.41, 15.461], [6.577, 3.607, 16.979], [2.649, 6.526, 11.789], [3.46, 9.174, 18.326], [0.265, 8.779, 14.991], [9.698, 3.505, 11.66], [5.132, 5.318, 17.444]]}, "run_times": ["melt and quench of 2 cells with the learned potential PET-MAD, 64 runs (163 atoms): 2,956 to 6,486 s each on 4 vCPUs (AMD EPYC).", "r²SCAN relaxation, 128 runs (163 atoms): 114 to 1,093 s each on 16 vCPUs (AMD EPYC, Intel Xeon).", "HSE06 single point, 4 runs (163 atoms): 380 to 1,127 s each on 16 vCPUs (AMD EPYC, Intel Xeon)."]}